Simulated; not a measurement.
{"formula": "GaN", "crystal": "GaN", "space_group": "P6_3mc", "property": "how much a point defect lowers the lattice thermal conductivity", "of": {"defect": "Si between the atoms", "charge": 4, "unpaired_electrons": 0, "masses_amu": {"Si": 28.1}, "1e20_per_cm3_as_percent_of_the_atoms": 0.11}, "series": ["Defects between the atoms in GaN, at a charge of +4, as scatterers of heat", "Si between the atoms in GaN, at each charge, as a scatterer of heat", "Si between the atoms in different crystals, at a charge of +4, as a scatterer of heat"], "method": {"programs": "VASP 6.6.1 for the forces, phono3py 4.13 for three-phonon scattering and the Boltzmann equation, FourPhonon 1.3 for four-phonon scattering, and our own scripts for the sum over the three lowest branches, isotope scattering (by Tamura's formula), relaxations, force constants and T-matrix", "steps": ["The defect's spin and starting structure were taken from a separate search of ours in VASP, among several structures. ", "It was relaxed in r²SCAN in supercells of 72 and 192 sites, and from r²SCAN's structure in HSE06 and in PBEsol in 72, each at that method's own lattice constants, in a uniform background charge. Since one k-point can distort a defect in the small supercell, r²SCAN relaxed it there with 3 symmetric ones, and the force that one alone then leaves was taken out of the other two methods' relaxations. Its distances and stretching constants are given for the large supercell in r²SCAN, and for the small one in the other two.", "In each of those, force constants were calculated for the guest and its first neighbours, and for any far-moved or spin-bearing atoms and their neighbours, by moves of ±0.02 Å, with symmetry used for equivalent atoms. In r²SCAN's small supercell that was done for the nearest 22 atoms, out to about the second neighbours, and every method takes the outer ones' part from there. HSE06 and PBEsol take the change from the small supercell to the large one from r²SCAN. Further out, to about 9 Å, the change in the force constants comes from the defect's strain and the pure crystal's third-order constants.", "Each phonon's rate of scattering is the T-matrix's, which holds to all orders for one defect in an endless crystal (after Mingo and others, 2010). It's averaged over the defect's orientations, multiplied by the concentration, and added to the phonon's other rates. A rate that is given for a frequency is a weighted mean over the phonons within about 12% of it, each scaled to it as the fourth power (or within about 20% and as the square, for the pure crystal's). So near a sharp resonance it can be far from the rate at that very frequency. Mass and bonds interfere, so their separate parts don't add up to the whole. A resonance here is a frequency at which one scattering channel's phase shift rises through an odd multiple of π/2, where that channel scatters as strongly as it can. It may be sharp or very broad, and is counted only if the shift goes on by at least 0.1π before it falls back. The shifts are found with the crystal's spectrum smoothed over about 0.2% of its highest frequency, so a resonance that needs a sharper feature of that spectrum, such as a flat band's edge, isn't counted. In 200 tests on coarser grids of frequencies and wavevectors, 96% gave the same result within 3%. In the others the lowest resonance moved by up to 60%, or was found on only one grid.", "The pure crystal was relaxed in each method, at 0 K and with no thermal expansion. HSE06's was relaxed in r²SCAN with the hybrid's change in the forces and stress added, as found in a supercell of 72 atoms.", "Its harmonic force constants come from moving each atom by ±0.02 Å, in r²SCAN in a supercell of 192 atoms. HSE06's and PBEsol's are those, plus the method's own difference from r²SCAN in 72 atoms. Each supercell has one k-point, away from Γ, and a cutoff of 420 eV. The dipoles' long-range part has VASP's Born charges in PBEsol, and the electronic permittivity in r²SCAN from our DFT code. It's multiplied by 1.05 in HSE06 and 0.91 in PBEsol, as fitted to their distant force constants.", "Its third- and fourth-order constants were fitted to the forces in small, randomly shaken supercells, in r²SCAN and in PBEsol. HSE06 has no fit of its own. It takes r²SCAN's, with the third order multiplied by 0.99, the ratio of the two methods' cubic forces in one shaken supercell.", "The conductivity is the lattice's alone, with three-phonon, four-phonon and natural isotope scattering, and is a mean over directions unless one is named. Relaxation times were summed over a mesh of 10,935 wavevectors, except in the three lowest branches, which our own script summed over 6,000 distinct ones that crowd towards Γ. There the three- and four-phonon rates are interpolated, with the three-phonon ones near Γ calculated on meshes two and four times as fine. For longer waves than were calculated, both are taken to fall as the square of the frequency. What the full solution of the Boltzmann equation adds to the relaxation times' result was taken from a mesh of 2,025 wavevectors, and the tunnelling between branches was added."], "known_error": "This method missed our pass mark against measurements at 300 K. For 11 impurities that give few free carriers, r²SCAN's added thermal resistivity is typically off by a factor of 1.6, either way, where the mark was 1.5. The worst three are off by 2.5 to 3, and the conductivity itself typically by 22%. Of 21 pairs of their samples that differ clearly, 15 are in the right order. A twelfth impurity gave no result. No interstitial is in that check. It's much worse for dopants that give free carriers. For five in Si, 3C-SiC and GaN, the measured added resistivity is typically four times r²SCAN's, and can be far more, probably because the carriers' own scattering is left out. So these values aren't those of a crystal with that many free carriers. The change in the force constants is cut off beyond the nearest atoms, in every method alike. Against r²SCAN's own forces for a frozen sound wave, on ten dopants, that put the bonds' part of the scattering off by about 10% in the middle of the acoustic band, and by a typical factor of 1.5 (2.7 at worst) at the lowest frequencies tested, either way. Against published calculations of 12 defects, r²SCAN's added resistivity is within 40% for nine. For three shallow dopants it's about two to four times smaller than theirs, which we haven't explained."}, "structure": {"host": {"sites_in_r²SCAN": [["Ga", "2b", 0.3333, 0.6667, 0.0], ["N", "2b", 0.3333, 0.6667, 0.3768]], "starting_structure": "a calculated one from the Materials Project"}, "the_guest's_place_in_r²SCAN_as_fractions_of_the_cell": [0.3, 0.65, 0.797], "nearby_atoms_in_r²SCAN_in_Å_from_the_guest_with_x_along_a_and_y_in_the_plane_of_a_and_b": [["Si", 0.0, 0.0, 0.0], ["N", -1.46, -0.84, 0.34], ["N", 1.55, -0.74, 0.47], ["N", 0.13, 1.71, 0.47], ["N", 0.07, 0.04, -1.8], ["Ga", 1.26, 0.73, 2.03], ["Ga", -1.68, -0.97, -1.68], ["Ga", 0.1, 2.02, -1.69], ["Ga", 1.8, -0.92, -1.69], ["Ga", -3.09, 0.07, 1.07], ["Ga", -1.49, -2.71, 1.07], ["N", 0.11, 0.06, 3.3], ["Ga", -1.52, 2.79, 1.1], ["Ga", 1.66, -2.71, 1.1]]}, "notes": {"on all the methods": ["These values are for this defect alone, spread at random, with no clusters or precipitates. The higher concentrations may be far more than the crystal can dissolve.", "A charged defect comes with free carriers or with other defects that balance its charge, and their own scattering is left out, as is any heat that carriers conduct. For a shallow dopant, the free carriers can scatter more than the dopant does.", "The charge's pull on the ions is included only within the supercell. In 16 tests in r²SCAN, carrying it on to 11 Å by Coulomb's law typically raised the added resistivity by about 10% (from −4 to +21%), so it's probably a little low here, unless other charges screen that pull. The rates at the lowest frequencies typically rose by half, and at most nearly threefold, while some others fell. In 56 more tests it moved the lowest resonance by over 10% in about a tenth, and at most by a factor of two.", "Spin–orbit coupling is left out.", "In r²SCAN, the added resistivity at 1e20 per cm³ changes by 2.2% without the finest mesh of wavevectors, by relaxation times, and by 2.6% if the second neighbours' own force constants come from the strain alone.", "The pure crystal's own force constants and scattering rates were calculated once beforehand, in 599 core-hours, which the runs below leave out.", "VASP prints its BRMIX warning once in a charged cell's first, rough run, since that starts from neutral atoms' density. That one is harmless."]}, "run_times": ["r²SCAN relaxation in VASP, 5 runs (73 to 193 atoms): 1,024 to 2,248 s each on 32 vCPUs (AMD EPYC, Intel Xeon).", "r²SCAN relaxation in VASP (73 atoms): 130 s on 16 vCPUs (AMD EPYC).", "r²SCAN force constants in VASP, 4 runs (73 atoms): 617 to 2,086 s each on 16 vCPUs (AMD EPYC).", "the change in the force constants, and the supercell's stability, 4 runs: 2 s each on 4 vCPUs (AMD EPYC).", "r²SCAN force constants in VASP, 10 runs (193 atoms): 2,586 to 5,842 s each on 32 vCPUs (AMD EPYC, Intel Xeon).", "the change in the force constants, matched between the supercells, 2 runs: 1 to 2 s each on 4 vCPUs (Intel Xeon).", "the T-matrix, and the Boltzmann equation in phono3py, 2 runs: 220 to 257 s each on 16 vCPUs (Intel Xeon).", "the scattering's phase shifts, for any resonances, 2 runs: 64 to 86 s each on 16 vCPUs (Intel Xeon).", "HSE06 relaxation in VASP, 2 runs (73 atoms): 1,347 to 1,545 s each on 32 vCPUs (AMD EPYC, Intel Xeon).", "HSE06 force constants in VASP, 12 runs (73 atoms): 1,308 to 2,149 s each on 32 vCPUs (AMD EPYC, Intel Xeon).", "PBEsol relaxation in VASP (73 atoms): 321 s on 16 vCPUs (AMD EPYC).", "PBEsol force constants in VASP (73 atoms): 2,346 s on 16 vCPUs (AMD EPYC)."]}